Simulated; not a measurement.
{"formula": "Zr3Pd4In2", "space_group": "P-3m1", "property": "relaxed structure and formation energy", "method": {"name": "r²SCAN", "program": "dft", "known_error": "On alloys and other crystals with few anions or none in our tests, it missed measured formation enthalpies by 0.05 eV per atom and volumes by 1.5% on average. Its competing phases and elements may have used any of our builds. Put on one zero, their energies agreed within 0.13 meV per atom in nine of ten, but about one magnetic run in fifty ended in another state."}, "notes": ["A learned potential took the relaxation's first steps, and DFT finished it. No distortion of lower symmetry was looked for, except any that an order of spins or orbitals brings, so the crystal may be unstable against one.", "The hull is built from a list of measured and predicted phases of these elements, in the same method. Most of those were relaxed by a learned potential and then loosely by DFT, which in a few left the potential's cell as it was.", "In our tests the cohesive energies of 22 transition metals missed by 0.4 eV per atom on average, and a compound carries its elements' errors in proportion.", "The states at the Fermi level are averaged over about 0.1 eV.", "A label such as Zr1 counts that element's sites, in the structure's order.", "The formation energy is relative to ω-Zr (lower in r²SCAN than its usual form), fcc Pd (ferromagnetic in r²SCAN, unlike the real metal; the moments lower that metal by about 10 meV per Pd atom) and tetragonal In.", "Our list of phases has no other structure of this formula, so none was compared."], "structure": {"cell": {"a": 4.649, "c": 8.819}, "sites": [["Zr", "1a", 0, 0, 0], ["Zr", "2d", "1/3", "2/3", 0.4175], ["Pd", "2c", 0, 0, 0.3399], ["Pd", "2d", "1/3", "2/3", 0.0867], ["In", "2d", "1/3", "2/3", 0.776]], "relaxed_in": "r²SCAN", "before_relaxation": {"source": "a calculated one from the Alexandria database", "space_group": "P-3m1", "cell": {"a": 4.689, "c": 8.855}, "sites": [["Zr", "1a", 0, 0, 0], ["Zr", "2d", "1/3", "2/3", 0.4176], ["Pd", "2c", 0, 0, 0.3401], ["Pd", "2d", "1/3", "2/3", 0.0864], ["In", "2d", "1/3", "2/3", 0.7752]]}}, "values": {"formation_energy_eV_per_atom": -0.67, "energy_above_hull_meV_per_atom": 68, "cohesive_energy_eV_per_atom": 4.92, "band_gap_eV": 0.0, "states_at_fermi_level_per_eV_per_atom": 0.48, "unenhanced_sommerfeld_coefficient_mJ_per_K2_per_mol_of_atoms": 1.14, "density_g_per_cm3": 9.35, "volume_Å3_per_atom": 18.34, "magnetic_order": "none", "dimensions_of_bonding": 3, "is_polar": false, "nearest_neighbours_Å": {"Pd–In": 2.74, "Zr–Pd": 2.77}, "neighbours": {"Zr1": "8 Pd (6 at 2.79 and 2 at 3.00 Å) and 6 In at 3.33 Å", "Zr2": "7 Pd (3 at 2.77, 1 at 2.92 and 3 at 3.43 Å), 3 Zr at 3.05 Å and 4 In (1 at 3.16 and 3 at 3.18 Å)", "Pd1": "7 Zr (3 at 2.77, 1 at 3.00 and 3 at 3.43 Å), 1 Pd at 2.82 Å and 3 In at 2.87 Å", "Pd2": "4 In (1 at 2.74 and 3 at 2.94 Å), 4 Zr (3 at 2.79 and 1 at 2.92 Å) and 3 Pd at 3.09 Å", "In": "7 Pd (1 at 2.74, 3 at 2.87 and 3 at 2.94 Å) and 7 Zr (1 at 3.16, 3 at 3.18 and 3 at 3.33 Å)"}, "lowest_mixture_of_other_formulas": [{"formula": "Zr2Pd2In", "space_group": "P4_2/mnm", "share_of_atoms": 0.556, "formation_energy_eV_per_atom": -0.726, "structure_is_from": "the Materials Project"}, {"formula": "Pd2ZrIn", "space_group": "Fm-3m", "share_of_atoms": 0.444, "formation_energy_eV_per_atom": -0.752, "structure_is_from": "the Materials Project"}], "energy_above_that_mixture_meV_per_atom": 68}, "notes_on_the_results": {"notes": ["No lower state came from starting with parallel or opposed spins."]}, "run_times": {"relaxation_and_ground_state": ["The learned potential PET-MAD, first guess at the structure, which DFT may not use (9 atoms): 13 s on 4 vCPUs (AMD EPYC).", "r²SCAN single point, 8 runs (9 atoms): from 5 s (256 k-points, light settings) to 20 s (243 k-points, spin-polarised, light settings) on 4 vCPUs, summing to 97 s.", "r²SCAN single point, 4 runs (18 atoms, 128 k-points, spin-polarised, light settings): 9 to 31 s each on 16 vCPUs, summing to 75 s.", "r²SCAN relaxation (9 atoms, 288 k-points, 6 steps): 10 s on 16 vCPUs (AMD EPYC).", "r²SCAN single point with band energies (9 atoms, 375 k-points, bands at 161 k-points): 6 s on 16 vCPUs (AMD EPYC).", "Together these used 32 vCPU-minutes."]}}